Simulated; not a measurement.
{"title": "H* + H* → H₂(g), at neighbouring atoms of two dimers in one row (Si–H and Si–H) on Si(001)-2×1, with one Sb atom as the first atom's partner in its dimer", "sort": "recombinative desorption", "process": "epitaxy on Si from the vapour, or its doping, pretreatment or contamination", "equation": "H* + H* → H₂(g)", "surface": "Si(001)-2×1, with one Sb atom as the first atom's partner in its dimer: rows of dimers, eight to a cell. It is clean but for the reacting site. The site is neighbouring atoms of two dimers in one row (Si and Si), which each bear H. In the equation, * marks a group on the surface.", "series": [{"series": "recombinative desorption, as a guest atom changes (reaction: H* + H* → H₂(g); crystal: Si; face: (001)-2×1; cover of the other sites: none; at neighbouring atoms of two dimers in one row (Si–H and Si–H))", "what_changes": "a guest atom", "here": "with one Sb atom as the first atom's partner in its dimer"}, {"series": "recombinative desorption, as the reaction changes (crystal: Si; face: (001)-2×1; cover of the other sites: none; site: neighbouring atoms of two dimers in one row; a guest atom: with one Sb atom as the first atom's partner in its dimer)", "what_changes": "the reaction", "here": "H* + H* → H₂(g), at neighbouring atoms of two dimers in one row (Si–H and Si–H)"}, {"series": "recombinative desorption, as the crystal changes (reaction: H* + H* → H₂(g); face: (001)-2×1; cover of the other sites: none; site: neighbouring atoms of two dimers in one row; a guest atom: with one Sb atom as the first atom's partner in its dimer)", "what_changes": "the crystal", "here": "Si, at neighbouring atoms of two dimers in one row (Si–H and Si–H)"}, {"series": "recombinative desorption, as the cover of the other sites changes (reaction: H* + H* → H₂(g); crystal: Si; face: (001)-2×1; a guest atom: with one Sb atom as the first atom's partner in its dimer; at neighbouring atoms of two dimers in one row (Si–H and Si–H))", "what_changes": "the cover of the other sites", "here": "none"}], "method": {"slab": "The slab has 7 atomic layers, and was built at the bulk's r²SCAN+rVV10 lattice constants. Its lowest two layers are held, as is the underside's ending of H. The top's reconstruction and cover were chosen, and weren't tested against others. For this record DFT relaxed all but the 64 held atoms of the slab's 146 (Si₁₁₁SbH₃₄), in a periodic cell of 15.37 by 15.37 Å at 90° (2.36 nm²) that is 22.5 Å high.", "dft": "Plane-wave PAW DFT in our DFT code, with a cutoff of 510 eV (around which the plane waves fade out), the single k-point (0.25, 0.25), Gaussian smearing of 0.02 eV and a dipole correction. Each gas is one molecule in a box, at the same cutoff. Structures were converged on r²SCAN+rVV10's own forces, to 0.03 eV/Å unless a doubt says otherwise, by our optimiser, in which a learned potential only chooses the next point. Each energy is then a single point with a search for lower electronic states, magnetic ones included. The values in HSE06-D3(BJ), rev-vdW-DF2 and RPBE are such single points on r²SCAN+rVV10's structures, and not those methods' own minima or saddles. RPBE has no dispersion term, so can put a state that dispersion binds, as it does a large adsorbed molecule, far too high.", "search": "Paths were searched with the potential PET-MAD (PET-MAD-S 1.6, learned from r²SCAN without spin), with D3(BJ) added. From 1 choice of reacting atoms it relaxed 95 poses with the bonds half made, tried to climb from 1 of them to saddles, and drove the bonds from 10 other starts, and found 11 paths, repeats included. One of the lowest paths was then tried in DFT. Each saddle has a negative curvature in DFT, and was followed down on both sides. A lower path, or another reaction altogether, may exist.", "zero_point_terms": "They are harmonic, from the vibrations of 9 atoms at and around the reacting bonds, with all the others held. Each is for r²SCAN+rVV10's own states, and needn't suit a method whose value is between others.", "warnings": "The optimiser's points go through the program's interface for dynamics, which can warn of a trajectory's energy whenever the search jumps to an unrelated structure. A real change of electronic state at a given structure shows against its single point, and is then listed as a doubt."}, "known_errors": ["This sort of step missed our check against measurements. Against 6 measured barriers to the desorption of H₂ from Si, Ge and diamond, and of HCl and HBr from Ge, with zero-point terms added and the lowest of our mechanisms for each, r²SCAN+rVV10 was off by 0.33 eV on average (15% of their mean size), and too high in 4. On the same structures the error was 0.34 eV (15%) in HSE06-D3(BJ), 0.43 eV (19%) in rev-vdW-DF2, 0.49 eV (21%) in RPBE. Of 8 differences over 0.3 eV between those cases, r²SCAN+rVV10 had the right sign in 8, and was off by 0.63 eV (39%) on average. Most of the references rest on desorption peaks with an assumed prefactor, and are uncertain by about 15%. The largest misses, on diamond, are each for one mechanism. ", "In 94 random steps of this kind, a second search with two to four times the tries found a path more than 0.1 eV lower, or one with no barrier, in 6, where barriers averaged 1.0 eV. Six slower ones hadn't ended, and neither search can find a mechanism that wasn't among its routes.", "On our structures, mostly of non-metals, VASP's single points repeated 133 of r²SCAN+rVV10's barriers to 0.008 eV on average (1% of their mean size), and 159 reaction energies to 0.012 eV (1%). A finer k-mesh moved such values by under 0.01 eV on average (under 1%), and by 0.17 eV at most.", "Energies are electronic ones, extrapolated to no smearing, with no zero-point, thermal or entropy terms and no spin–orbit coupling. They hold for this slab and coverage, and the slab's size wasn't varied for this case."], "doubts": ["Some of these results are doubtful; see the notes after them."], "reacting_bonds": {"site_and_mechanism": "the two groups join and leave", "bonds_to_form": ["H145–H146"], "bonds_to_break": ["Si11–H145", "Si15–H146"]}, "outcome": "One saddle was found on the path.", "values": [{"quantity": "barrier", "definition": "The energy of the saddle less that of the surface before the step.", "eV": {"r²SCAN+rVV10": 2.28, "HSE06-D3(BJ)": 2.25, "rev-vdW-DF2": 2.02, "RPBE": 2.07}, "agreement": "The slab's 3 methods with dispersion span 0.26 eV, or 11% of r²SCAN+rVV10's value.", "zero_point_term_to_add_eV": {"r²SCAN+rVV10": -0.1}}, {"quantity": "reverse barrier", "definition": "The energy of the saddle less that of the path's end.", "eV": {"r²SCAN+rVV10": 0.1, "HSE06-D3(BJ)": 0.1, "rev-vdW-DF2": 0.02, "RPBE": 0.1}, "agreement": "The slab's 3 methods with dispersion span 0.08 eV.", "zero_point_term_to_add_eV": {"r²SCAN+rVV10": 0.01}}, {"quantity": "reaction energy", "definition": "The energy of the products apart less that of the surface before the step. It's negative where the step releases energy. The surface after is the lowest of 3 relaxed forms.", "eV": {"r²SCAN+rVV10": 2.14, "HSE06-D3(BJ)": 2.11, "rev-vdW-DF2": 1.86, "RPBE": 1.72}, "agreement": "The slab's 3 methods with dispersion agree on the sign, and span 0.28 eV, or 13% of r²SCAN+rVV10's value. RPBE, without dispersion, has the same sign as r²SCAN+rVV10.", "zero_point_term_to_add_eV": {"r²SCAN+rVV10": -0.16}}, {"quantity": "reaction energy before anything leaves", "definition": "The energy of the path's end less that of the surface before the step.", "eV": {"r²SCAN+rVV10": 2.18, "HSE06-D3(BJ)": 2.15, "rev-vdW-DF2": 1.99, "RPBE": 1.97}, "agreement": "The slab's 3 methods with dispersion agree on the sign, and span 0.19 eV, or 9% of r²SCAN+rVV10's value. RPBE, without dispersion, has the same sign as r²SCAN+rVV10.", "zero_point_term_to_add_eV": {"r²SCAN+rVV10": -0.11}}, {"quantity": "desorption energy of what leaves", "definition": "The energy of the products apart less that of the path's end. It includes the surface's relaxation afterwards, and no barrier to it was searched for.", "eV": {"r²SCAN+rVV10": -0.04, "HSE06-D3(BJ)": -0.04}, "zero_point_term_to_add_eV": {"r²SCAN+rVV10": -0.05}}], "rate_constants": {"about": "log₁₀ of rates in s⁻¹ over one saddle at one site, by harmonic transition-state theory. Each takes its method's energies, and r²SCAN+rVV10's quantum vibrations of the atoms that the zero-point terms cover, with those under 50 cm⁻¹ raised to that. The spread is that of the methods with dispersion. It isn't the whole error, since tunnelling, other paths, anharmonic motion and the other atoms' entropy are left out. None is given where a barrier is too low for the theory, or from a molecule that the method binds by under 3kT. They haven't been checked against measurements, and aren't rates of growth or etching.", "tables": [{"of": "From the surface before the step over the saddle.", "rates": [{"celsius": 400, "log10_per_second": {"r²SCAN+rVV10": -2.7, "HSE06-D3(BJ)": -2.5, "rev-vdW-DF2": -0.8, "RPBE": -1.2}, "spread_in_decades": 1.9}, {"celsius": 600, "log10_per_second": {"r²SCAN+rVV10": 1.1, "HSE06-D3(BJ)": 1.3, "rev-vdW-DF2": 2.6, "RPBE": 2.3}, "spread_in_decades": 1.5}, {"celsius": 800, "log10_per_second": {"r²SCAN+rVV10": 3.6, "HSE06-D3(BJ)": 3.7, "rev-vdW-DF2": 4.8, "RPBE": 4.5}, "spread_in_decades": 1.2}, {"celsius": 1000, "log10_per_second": {"r²SCAN+rVV10": 5.2, "HSE06-D3(BJ)": 5.4, "rev-vdW-DF2": 6.3, "RPBE": 6.1}, "spread_in_decades": 1.1}]}]}, "notes": ["HSE06-D3(BJ)'s values are less sure, since the program warned of the surface before the step, the saddle, the path's end and the surface after the step (dispersion reference change)."], "states": {"about": "All of these are r²SCAN+rVV10's, unless a key names another method. An atom's number is its place in the cell, and a bonded neighbour is any atom within about 1.3 times the sum of the covalent radii, which at a saddle can be a mere contact. Energies count from the surface before the step, with any arriving gas far away. An imaginary wavenumber is from DFT's curvature along a direction that the optimiser's model gave, so its size is a lower limit. Stiff vibrations are the harmonic ones above 1300 cm⁻¹, of the atoms around the reacting bonds alone. Bader's charges are left out where their basins were doubtful, and on a slab with covalent bonds between like atoms, where their signs can mislead. Löwdin's are on another scale, and are too positive by the electrons that their orbitals miss, as their mean shows. Atoms' moments are Hirshfeld's. A slab's gap and edges are those of the whole thin slab at its k-points, surface states and underside included, so they aren't the material's own. Those points omit Γ, so they can overstate even the slab's gap, and serve only to compare states. Where a molecule has no bound empty level, its LUMO is a state of its box. The dipole is the whole cell's, and is positive where its positive end is on top.", "in_order": [{"state": "the surface before the step", "is": "a minimum", "energy_eV": 0.0, "lengths_Å": {"H145–H146": 3.86, "Si11–H145": 1.49, "Si15–H146": 1.49}, "stiff_vibrations_per_cm": [2162, 2165], "bonded_neighbours_Å": {"Si11": "H145 1.49, Si23 2.35, Si27 2.36, Sb12 2.65", "Si15": "H146 1.49, Si27 2.36, Si31 2.36, Si16 2.40", "H145": "Si11 1.49", "H146": "Si15 1.49"}, "loewdin_charges_e": {"Si11": 0.16, "Si15": 0.17, "H145": -0.04, "H146": -0.04, "mean of all atoms": 0.04}, "moments_muB": {"cell": 1.0, "Si16": 0.59}, "gap_eV": {"r²SCAN+rVV10": 0.65, "HSE06-D3(BJ)": 1.02}, "band_edges_from_the_vacuum_eV": {"r²SCAN+rVV10": {"highest_filled": -5.3, "lowest_empty": -4.65}, "HSE06-D3(BJ)": {"highest_filled": -5.46, "lowest_empty": -4.44}}, "dipole_e_Å": -0.23}, {"state": "the path's start", "is": "a minimum", "energy_eV": 0.0, "lengths_Å": {"H145–H146": 3.85, "Si11–H145": 1.49, "Si15–H146": 1.49}}, {"state": "the saddle", "is": "a saddle", "energy_eV": 2.28, "lengths_Å": {"H145–H146": 0.81, "Si11–H145": 2.2, "Si15–H146": 2.24}, "angles_deg": {"Si11–H145–H146": 130, "Si15–H146–H145": 132}, "imaginary_wavenumber_per_cm": 293, "stiff_vibrations_per_cm": [2985], "bonded_neighbours_Å": {"Si11": "Si27 2.34, Si23 2.37, Sb12 2.67", "Si15": "Si27 2.32, Si16 2.35, Si31 2.36", "H145": "H146 0.81", "H146": "H145 0.81"}, "loewdin_charges_e": {"Si11": 0.01, "Si15": 0.06, "H145": 0.02, "H146": 0.01, "mean of all atoms": 0.04}, "moments_muB": {"cell": 1.0, "Si16": 0.53, "Si11": 0.21, "Si15": -0.14}, "gap_eV": {"r²SCAN+rVV10": 0.6, "HSE06-D3(BJ)": 0.97}}, {"state": "the path's end", "is": "a minimum", "energy_eV": 2.18, "lengths_Å": {"H145–H146": 0.75, "Si11–H145": 3.05, "Si15–H146": 3.15}, "stiff_vibrations_per_cm": [4334], "bonded_neighbours_Å": {"Si11": "Si23 2.34, Si27 2.34, Sb12 2.66", "Si15": "Si16 2.31, Si27 2.33, Si31 2.34", "H145": "H146 0.75", "H146": "H145 0.75"}, "loewdin_charges_e": {"Si11": 0.03, "Si15": 0.04, "H145": 0.03, "H146": 0.04, "mean of all atoms": 0.04}, "moments_muB": {"cell": 1.0, "Si11": 0.52, "Si16": 0.46, "Si15": -0.4}, "gap_eV": {"r²SCAN+rVV10": 0.55, "HSE06-D3(BJ)": 0.89}, "dipole_e_Å": -0.24}, {"state": "the surface after the step", "is": "a minimum", "bonded_neighbours_Å": {"Si11": "Si27 2.34, Si23 2.34, Sb12 2.65", "Si15": "Si16 2.32, Si31 2.37, Si27 2.39"}, "loewdin_charges_e": {"Si11": 0.04, "mean of all atoms": 0.04}, "moments_muB": {"cell": 1.0, "Si11": 0.58}, "gap_eV": {"r²SCAN+rVV10": 0.49, "HSE06-D3(BJ)": 0.83}, "band_edges_from_the_vacuum_eV": {"r²SCAN+rVV10": {"highest_filled": -5.19, "lowest_empty": -4.69}, "HSE06-D3(BJ)": {"highest_filled": -5.31, "lowest_empty": -4.49}}, "dipole_e_Å": -0.27}, {"state": "the leaving gas", "is": "a molecule of H₂", "lengths_Å": {"H145–H146": 0.74}, "stiff_vibrations_per_cm": [4428], "bonded_neighbours_Å": {"H145": "H146 0.74", "H146": "H145 0.74"}, "loewdin_charges_e": {"H145": 0.04, "H146": 0.04, "mean of all atoms": 0.04}, "homo_lumo_gap_eV": {"r²SCAN+rVV10": 10.91, "HSE06-D3(BJ)": 11.49}}]}, "structures": {"about": "Positions in Å of the reacting groups and the atoms that hold them, with the vacuum along +z. The slab is periodic in its plane, so two bonded atoms may be printed a cell apart. The minima and saddles are r²SCAN+rVV10's.", "the path's start": "Si11 8.37 7.69 15.02; Sb12 10.99 7.68 15.44; Si15 8.37 11.55 14.99; Si16 10.77 11.54 14.93; Si23 7.79 5.79 13.76; Si27 7.80 9.61 13.77; Si31 7.80 13.51 13.81; H145 7.71 7.67 16.35; H146 7.87 11.52 16.39", "the saddle": "Si11 8.36 7.77 15.04; Sb12 11.00 7.68 15.44; Si15 8.42 11.49 14.85; Si16 10.76 11.52 14.87; Si23 7.78 5.83 13.81; Si27 7.78 9.58 13.69; Si31 7.79 13.53 13.84; H145 8.02 9.28 16.60; H146 8.07 10.10 16.56", "the path's end": "Si11 8.39 7.67 15.00; Sb12 11.00 7.66 15.46; Si15 8.45 11.56 14.81; Si16 10.76 11.54 14.87; Si23 7.78 5.78 13.75; Si27 7.77 9.58 13.79; Si31 7.80 13.57 13.80; H145 7.98 9.30 17.54; H146 8.04 10.04 17.54"}, "notes_on_the_results": {"doubts": ["In at least one state a bare dimer is flat, with opposed spins, where the clean face's are buckled. "]}, "run_times": ["relaxations with the learned potential PET-MAD and D3(BJ) (146 atoms): 61 s on 8 vCPUs (Intel Xeon).", "r²SCAN+rVV10 relaxation in our DFT code, with the learned potential PET-MAD choosing the steps, 7 runs (144 to 146 atoms): 277 to 1,390 s each on 16 vCPUs (AMD EPYC, Intel Xeon).", "r²SCAN+rVV10 single point in our DFT code, with a search for lower electronic states, 10 runs (144 to 146 atoms): 158 to 557 s each on 16 vCPUs (AMD EPYC, Intel Xeon).", "search for the step's paths with the learned potential PET-MAD and D3(BJ) (146 atoms): 1,025 s on 16 vCPUs (AMD EPYC).", "r²SCAN+rVV10 search for saddles and their ends in our DFT code, with the learned potential PET-MAD choosing the steps (146 atoms): 1,715 s on 16 vCPUs (AMD EPYC).", "r²SCAN+rVV10 relaxation of a molecule in our DFT code, with the learned potential PET-MAD choosing the steps (2 atoms): 33 s on 8 vCPUs (Intel Xeon).", "r²SCAN+rVV10 single point of a molecule in our DFT code, with a search for lower electronic states (2 atoms): 34 s on 8 vCPUs (AMD EPYC).", "rev-vdW-DF2 single point of a molecule in our DFT code, with a search for lower electronic states (2 atoms): 14 s on 8 vCPUs (AMD EPYC).", "RPBE single point of a molecule in our DFT code, with a search for lower electronic states (2 atoms): 12 s on 8 vCPUs (AMD EPYC).", "HSE06-D3(BJ) single point of a molecule in our DFT code, with a search for lower electronic states (2 atoms): 16 s on 8 vCPUs (AMD EPYC).", "rev-vdW-DF2 single point in our DFT code, with a search for lower electronic states (146 atoms): 131 s on 16 vCPUs (Intel Xeon).", "RPBE single point in our DFT code, with a search for lower electronic states (146 atoms): 132 s on 16 vCPUs (Intel Xeon).", "HSE06-D3(BJ) single point in our DFT code, with a search for lower electronic states (146 atoms): 19 s on one H200.", "rev-vdW-DF2 single points on 3 structures in our DFT code, with a search for lower electronic states (146 atoms): 749 s on 16 vCPUs (Intel Xeon).", "RPBE single points on 3 structures in our DFT code, with a search for lower electronic states (146 atoms): 431 s on 16 vCPUs (AMD EPYC).", "HSE06-D3(BJ) single points on 3 structures in our DFT code, with a search for lower electronic states (146 atoms): 70 s on one H200.", "r²SCAN+rVV10 force constants by finite differences in our DFT code, 4 runs (144 to 146 atoms): 1,280 to 2,044 s each on 16 vCPUs (AMD EPYC, Intel Xeon).", "r²SCAN+rVV10 force constants by finite differences in our DFT code (2 atoms): 35 s on 8 vCPUs (AMD EPYC)."]}